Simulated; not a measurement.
{"formula": "ZrWMoO8", "space_group": "R3", "property": "electric field gradients and quadrupole couplings", "method": {"name": "r²SCAN", "program": "dft", "known_error": "In our tests on 74 crystals, 83 quadrupole couplings of various elements lay typically 10% from the measured ones, and within 25% four times in five, though small ones can be far off."}, "notes": ["The gradients are for atoms at rest. Vzz is the tensor's principal value of largest size. A coupling is the size of eQVzz/h, for the isotope's tabulated quadrupole moment Q (Stone, IAEA, INDC(NDS)-0833, 2021). A site's number counts its element's sites in the structure's order.", "Spin–orbit coupling is left out, which can move the gradients at and beside W. In our tests it moved some heavy elements' by next to nothing, and Bi's in Bi₂Se₃ by over half.", "We haven't compared a gradient at W with measurement, so the known error doesn't cover it.", "The remaining notes are on the crystal's structure and ground state.", "In a wide-gap oxide of Ti, V, Nb, Ta, Mo or W, the gap in r²SCAN is typically 0 to 15% below the measured edge of absorption, by our tests."], "values": {"sites": {"Zr1": {"Vzz_1e21_V_per_m2": 1.71, "asymmetry": 0.0, "isotope": "91Zr", "quadrupole_coupling_size_MHz": 7.3, "highest_NQR_line_MHz": 2.19}, "Zr2": {"Vzz_1e21_V_per_m2": 2.21, "asymmetry": 0.0, "isotope": "91Zr", "quadrupole_coupling_size_MHz": 9.41, "highest_NQR_line_MHz": 2.82}, "Zr3": {"Vzz_1e21_V_per_m2": 1.48, "asymmetry": 0.0, "isotope": "91Zr", "quadrupole_coupling_size_MHz": 6.29, "highest_NQR_line_MHz": 1.89}, "W": {"Vzz_1e21_V_per_m2": 19.6, "asymmetry": 0.17}, "Mo": {"Vzz_1e21_V_per_m2": 8.05, "asymmetry": 0.15, "isotope": "95Mo", "quadrupole_coupling_size_MHz": 4.28, "highest_NQR_line_MHz": 1.28}, "O1": {"Vzz_1e21_V_per_m2": 3.6, "asymmetry": 0.09, "Vzz_axis": "towards a neighbouring Mo", "isotope": "17O", "quadrupole_coupling_size_MHz": 2.23, "highest_NQR_line_MHz": 0.668}, "O2": {"Vzz_1e21_V_per_m2": 2.56, "asymmetry": 0.32, "Vzz_axis": "towards a neighbouring Mo", "isotope": "17O", "quadrupole_coupling_size_MHz": 1.59, "highest_NQR_line_MHz": 0.467}, "O3": {"Vzz_1e21_V_per_m2": 3.64, "asymmetry": 0.26, "Vzz_axis": "towards a neighbouring Mo", "isotope": "17O", "quadrupole_coupling_size_MHz": 2.25, "highest_NQR_line_MHz": 0.667}, "O4": {"Vzz_1e21_V_per_m2": 2.52, "asymmetry": 0.17, "Vzz_axis": "at 31° to its shortest bond (to W)", "isotope": "17O", "quadrupole_coupling_size_MHz": 1.56, "highest_NQR_line_MHz": 0.465}, "O5": {"Vzz_1e21_V_per_m2": 3.3, "asymmetry": 0.28, "Vzz_axis": "at 24° to its shortest bond (to Mo)", "isotope": "17O", "quadrupole_coupling_size_MHz": 2.05, "highest_NQR_line_MHz": 0.604}, "O6": {"Vzz_1e21_V_per_m2": 2.74, "asymmetry": 0.34, "Vzz_axis": "towards a neighbouring W", "isotope": "17O", "quadrupole_coupling_size_MHz": 1.69, "highest_NQR_line_MHz": 0.497}, "O7": {"Vzz_1e21_V_per_m2": 3.4, "asymmetry": 0.15, "Vzz_axis": "towards a neighbouring W", "isotope": "17O", "quadrupole_coupling_size_MHz": 2.1, "highest_NQR_line_MHz": 0.628}, "O8": {"Vzz_1e21_V_per_m2": 3.24, "asymmetry": 0.39, "Vzz_axis": "towards a neighbouring W", "isotope": "17O", "quadrupole_coupling_size_MHz": 2.01, "highest_NQR_line_MHz": 0.585}}}, "structure": {"cell": {"a": 9.86, "c": 17.682}, "sites": [["Zr", "3a", 0, 0, 0], ["Zr", "3a", 0, 0, 0.2926], ["Zr", "3a", 0, 0, 0.5881], ["W", "9b", 0.0053, 0.7019, 0.8587], ["Mo", "9b", 0.0355, 0.3607, 0.3951], ["O", "9b", 0.004, 0.1731, 0.659], ["O", "9b", 0.0207, 0.1837, 0.3603], ["O", "9b", 0.0224, 0.1888, 0.0623], ["O", "9b", 0.0463, 0.5957, 0.436], ["O", "9b", 0.1173, 0.3784, 0.4841], ["O", "9b", 0.1688, 0.6872, 0.8938], ["O", "9b", 0.1669, 0.6719, 0.5954], ["O", "9b", 0.1691, 0.689, 0.1919]], "relaxed_in": "r²SCAN", "starting_structure": "a calculated one from the Alexandria database"}, "ground_state": {"method": "r²SCAN", "program": "dft", "energy_above_hull_meV_per_atom": 20, "magnetic_order": "none"}, "notes_on_the_results": {"notes": ["By Löwdin's projections, O1's p orbital along the axis of Vzz holds 1.54 electrons, and the two across it 1.66 each on average; O3's p orbital along the axis of Vzz holds 1.53 electrons, and the two across it 1.66 each on average; O7's p orbital along the axis of Vzz holds 1.55 electrons, and the two across it 1.67 each on average. These counts move charge from anions to cations, so they compare only between sites with like neighbours, and to about 0.03 electron. In our tests an imbalance of under 0.2 electron followed the gradient poorly.", "The remaining notes are on the crystal's structure and ground state.", "An estimate puts this formula's other structure higher. It rests on a stored DFT result in the DFT code's r²SCAN+D4, shifted by a fit to the scale of the DFT code's r²SCAN. Only the shift depends on a structure that a learned potential relaxed."]}, "run_times": {"this_property": ["r²SCAN single point with electric field gradients (33 atoms, 80 k-points): 25 s on 16 vCPUs (Intel Xeon).", "r²SCAN single point (33 atoms, 80 k-points): 20 s on 16 vCPUs (AMD EPYC).", "Together these used 12 vCPU-minutes."]}}